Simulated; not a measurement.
{"formula": "GdCo9Si2", "space_group": "I4_1/amd", "property": "electric field gradients and quadrupole couplings", "method": {"name": "r²SCAN", "program": "dft", "known_error": "In our tests on 74 crystals, none a known magnet or with a U, 83 quadrupole couplings lay typically 10% from the measured ones, but small ones can be far off, and in four salts with nearly degenerate d orbitals Fe's Mössbauer splittings were mostly 1.6 to 3 times too large."}, "notes": ["The gradients are for atoms at rest. Vzz is the tensor's principal value of largest size. A coupling is the size of eQVzz/h, for the isotope's tabulated quadrupole moment Q (Stone, IAEA, INDC(NDS)-0833, 2021). A site's number counts its element's sites in the structure's order.", "Spin–orbit coupling is left out, which can move the gradients at and beside Gd. In our tests it moved some heavy elements' by next to nothing, and Bi's in Bi₂Se₃ by over half.", "The gradient at Gd is less sure than the known error says: in our tests on three metals, Gd's was 0.4 to 1.6 times the measured one.", "The gradients are those of the magnetic state, whose order, uneven filling of the orbitals or slight distortion can give a site a gradient or an asymmetry that the structure's symmetry forbids. Where it makes a site's atoms differ, the largest is given. An NQR line leaves out the hyperfine field of that order, which would split it.", "The remaining notes are on the crystal's structure and ground state.", "r²SCAN puts the magnetic metals Cr, Fe and Co too low in energy beside many of their compounds, so one that has been made can seem unstable, most of all where that element is among its competing phases.", "r²SCAN can give a metal moments that are too large, or that the real one lacks, and can choose the wrong order."], "caution": "Some of these results are doubtful; see the notes after them.", "values": {"sites": {"Gd": {"Vzz_1e21_V_per_m2": 3.75, "asymmetry": 0.0, "isotope": "155Gd", "quadrupole_coupling_size_MHz": 115, "highest_NQR_line_MHz": 57.6}, "Co1": {"Vzz_1e21_V_per_m2": 7.47, "asymmetry": 0.0, "Vzz_axis": "along c", "isotope": "59Co", "quadrupole_coupling_size_MHz": 75.8, "highest_NQR_line_MHz": 16.3}, "Co2": {"Vzz_1e21_V_per_m2": 3.14, "asymmetry": 0.85, "Vzz_axis": "at 47° to its shortest bond (to Co)", "isotope": "59Co", "quadrupole_coupling_size_MHz": 31.9, "highest_NQR_line_MHz": 6.31}, "Si": {"Vzz_1e21_V_per_m2": 2.27, "asymmetry": 0.45}}}, "structure": {"origin_choice": 2, "cell": {"a": 9.539, "c": 6.472}, "sites": [["Gd", "4a", 0, 0.75, 0.125], ["Co", "4b", 0, 0.25, 0.375], ["Co", "32i", 0.1221, 0.0415, 0.1914], ["Si", "8d", 0, 0, 0.5]], "relaxed_in": "r²SCAN", "starting_structure": "a calculated one from the Open Quantum Materials Database"}, "ground_state": {"method": "r²SCAN", "program": "dft", "energy_above_hull_meV_per_atom": 91, "magnetic_order": "ferrimagnetic"}, "notes_on_the_results": {"notes": ["By Löwdin's projections, Co1's d orbitals hold 7.79 electrons, and dxy + dx²−y² − (dxz + dyz)/2 − dz² is +0.17, with z along the axis of Vzz; Co2's d orbitals hold 7.83 electrons, and dxy + dx²−y² − (dxz + dyz)/2 − dz² is +0.08, with z along the axis of Vzz. These counts move charge from anions to cations, so they compare only between sites with like neighbours, and to about 0.03 electron. A positive imbalance makes Vzz more positive, but uneven p orbitals, which aren't counted, often outweigh it.", "At Gd and Si, a coarser mesh of k-points may change the gradient by up to a quarter, or by 0.04 × 10²¹ V/m² where it is small.", "Where the asymmetry is near 1, Vzz's sign and axis say little."]}, "run_times": {"this_property": ["r²SCAN single point with electric field gradients, 2 runs (24 atoms, spin-polarised): 81 s (320 k-points) and 2.4 min (640 k-points) on 16 vCPUs (AMD EPYC).", "r²SCAN single point (24 atoms, 320 k-points, spin-polarised): 94 s on 16 vCPUs (AMD EPYC).", "Together these used 85 vCPU-minutes."]}}